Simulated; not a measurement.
{"formula": "C20H30F6FeP", "space_group": "C2/m", "property": "orbital make-up of the electronic states", "method": {"name": "r²SCAN+rVV10, with Löwdin's projections of the states", "program": "our DFT code", "known_error": "In our tests on 61 crystals, our DFT code and VASP agreed within 0.05 eV on a centre and 1 point on a share nine times in ten, but another choice of orbitals often changes a share by 10 to 60% of itself, and typically moves a centre by 0.1 eV, or by 0.3 for an early metal's d and 0.7 for a metal's p."}, "notes": ["Our DFT code projects the states on free atoms' orbitals, made orthogonal by Löwdin's method, and our own script averages over energy, so counts and shares are approximate.", "A shell's centre is the mean energy of the middle 80% of its filled states, over all its element's atoms, and its marks are the means around their 10% and 90% points. Its count includes its share of the bonds, so a formally empty shell has one too.", "What a shell has below the lowest energy that is counted, as in the 2s bands of N, O and F, is left out, so its count can be short.", "Energies are from the valence-band top, and states are counted down to −12 eV. A shell may have gaps between its marks, so its centre is a mean and needn't be a level. Weight in a distant band can pull a mark far out, and the centre too.", "The shares of the highest filled and the lowest empty state are means over any states that are degenerate with them. Those within 0.3 eV can differ, since a flatter band nearby can outweigh that state.", "The rest of the states lies in shells that aren't named, such as most elements' outer s, or in no orbital, as between the atoms. Most metals' empty p shells aren't projected on, so their neighbours' counts and shares take in part of that weight.", "The remaining notes are on the crystal's structure and ground state.", "Without a U, the gap in r²SCAN+rVV10 of a compound with moments on an open d shell can be several times too narrow.", "r²SCAN+rVV10 can choose the wrong magnetic order, or give one to a crystal that really has none."], "caution": "The crystal's structure or ground state is in some doubt; see the notes after the results.", "structure": {"cell": {"a": 13.648, "b": 9, "c": 8.535, "beta": 107.64}, "sites": [["Fe", "2a", 0, 0, 0], ["C", "4i", 0.1003, 0, 0.7074], ["C", "4i", 0.1119, 0, 0.8866], ["C", "8j", 0.1137, 0.2864, 0.9324], ["C", "8j", 0.1227, 0.1293, 0.9898], ["C", "8j", 0.143, 0.0792, 0.1559], ["C", "8j", 0.1633, 0.1742, 0.3049], ["P", "2d", 0, 0.5, 0.5], ["H", "4i", 0.1765, 0, 0.6892], ["H", "8j", 0.06, 0.0988, 0.6467], ["H", "8j", 0.0542, 0.2996, 0.815], ["H", "8j", 0.0958, 0.3602, 0.0215], ["H", "8j", 0.1304, 0.1271, 0.3956], ["H", "8j", 0.1331, 0.2864, 0.277], ["H", "8j", 0.1853, 0.3258, 0.9142], ["H", "8j", 0.2466, 0.1816, 0.3633], ["F", "4h", 0, 0.3198, 0.5], ["F", "4i", 0.3864, 0, 0.3691], ["F", "4i", 0.4498, 0, 0.6495]], "relaxed_in": "r²SCAN+rVV10", "starting_structure": "a measured one from the Crystallography Open Database"}, "values": {"filled_shells": {"Fe 3d": {"electrons_per_atom": 6.6, "centre_eV": -1.33, "lower_mark_eV": -4.1, "upper_mark_eV": -0.2}, "C 2p": {"electrons_per_atom": 3.0, "centre_eV": -5.1, "lower_mark_eV": -8.4, "upper_mark_eV": -2.3}, "P 3p": {"electrons_per_atom": 0.8, "centre_eV": -8.42, "lower_mark_eV": -8.5, "upper_mark_eV": -8.1}, "H 1s": {"electrons_per_atom": 0.7, "centre_eV": -5.18, "lower_mark_eV": -9.3, "upper_mark_eV": -3.0}, "F 2p": {"electrons_per_atom": 5.6, "centre_eV": -5.27, "lower_mark_eV": -8.6, "upper_mark_eV": -3.3}}, "shares_within_0.3_eV_of_the_valence_band_top_percent": {"Fe 3d": 88, "C 2p": 4, "H 1s": 1, "the rest": 7}, "shares_within_0.3_eV_of_the_conduction_band_bottom_percent": {"Fe 3d": 80, "C 2p": 15, "H 1s": 3, "the rest": 2}, "shares_of_the_highest_filled_state_percent": {"Fe 3d": 88, "C 2p": 4, "H 1s": 1, "the rest": 7}, "shares_of_the_lowest_empty_state_percent": {"Fe 3d": 80, "C 2p": 15, "H 1s": 3, "the rest": 2}, "other_spins_edge_below_the_valence_band_top_eV": 0.47, "other_spins_edge_above_the_conduction_band_bottom_eV": 1.34, "top_and_bottom_have_opposite_spins": false}, "ground_state": {"method": "r²SCAN+rVV10", "program": "our DFT code", "energy_above_hull_meV_per_atom": 55, "magnetic_order": "ferromagnetic", "kind_of_order_is_decided_in_this_method": false}, "notes_on_the_results": {"notes": ["The remaining notes are on the crystal's structure and ground state.", "Its volume ends 7% smaller than in the measured structure from which it began. The calculation leaves out thermal and zero-point expansion.", "The magnetic order is undecided, since the lowest states are too close to rank with confidence. The spins lie 8.2 Å or more apart and hardly couple, so they would be paramagnetic at all but the lowest temperatures."]}, "run_times": {"this_property": ["Our DFT code, r²SCAN+rVV10 single point with density of states (58 atoms, 48 k-points, 448-point k-mesh for the density of states, spin-polarised): 3.2 min on 16 vCPUs (Intel Xeon)."]}}